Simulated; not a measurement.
{"formula": "CaMgBr4", "space_group": "P2/m", "property": "band gap", "method": {"name": "HSE06, without phonons or spin–orbit coupling, but for the values that name the coupling", "program": "dft"}, "notes": ["The change that spin–orbit coupling makes to the gap is from HSE06 made self-consistent with it."], "structure": {"cell": {"a": 7.014, "b": 4.012, "c": 6.68, "beta": 109.88}, "sites": [["Ca", "1a", 0, 0, 0], ["Mg", "1e", 0.5, 0.5, 0], ["Br", "2m", 0.2722, 0, 0.7596], ["Br", "2n", 0.2683, 0.5, 0.246]], "relaxed_in": "r²SCAN+rVV10", "starting_structure": "a calculated one from the Alexandria database"}, "values": {"band_gap_eV": 5.24, "gap_type": "direct", "valence_top_at": "Γ", "conduction_bottom_at": "Γ", "least_direct_gap_eV": 5.24, "band_gap_with_spin_orbit_eV": 5.12, "least_direct_gap_with_spin_orbit_eV": 5.12}, "ground_state": {"method": "r²SCAN+rVV10", "program": "dft", "energy_above_hull_meV_per_atom": 19, "band_gap_eV": 4.7, "magnetic_order": "none"}, "notes_on_the_results": {"on_the_method": {"known_error": "In our tests on ten ionic halides to which it gave 4 to 6 eV, HSE06 was 1.1 to 2.6 eV narrower than the measured band gap."}}, "run_times": {"this_property": ["HSE06 single point with band energies (6 atoms, 45 k-points, bands at 7 k-points): 11 s on 16 vCPUs (Intel Xeon).", "r²SCAN+SOC single point with band energies (6 atoms, 36 k-points, with a search for the band edges over many further k-points): 7 s on 16 vCPUs (Intel Xeon).", "HSE06+SOC single point (6 atoms, 45 k-points): 34 s on 16 vCPUs (Intel Xeon).", "r²SCAN single point, 2 runs (6 atoms): 8 s (54 k-points) and 12 s (240 k-points) on 4 vCPUs (Intel Xeon).", "r²SCAN single point with band energies, 2 runs (6 atoms, 54 k-points): 10 s (bands at 5 k-points) and 19 s (bands at 129 k-points) on 4 vCPUs (Intel Xeon).", "Together these used 17 vCPU-minutes."]}}